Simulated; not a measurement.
{"formula": "MnPuCl6", "space_group": "C2/m", "property": "band gap", "method": {"name": "HSE06, without phonons or spin–orbit coupling", "program": "dft", "known_error": "We have no test on such magnets, and in our tests on four magnetic dioxides of actinides HSE06 missed the measured gap by 0.3 eV on average."}, "notes": ["Whether the gap is direct is judged in the zone of the magnetic cell, which is twice as large as the crystal's primitive cell and folds its bands.", "Spin–orbit coupling, which is left out, splits a partly filled f shell, and may change this gap markedly.", "The remaining notes are on the crystal's structure and ground state.", "A partly filled 5f shell has several states in r²SCAN, and a calculation can end in one that is up to 0.1 eV per atom above the lowest, with another gap and another ranking of the magnetic orders.", "r²SCAN puts the filled 5f levels of plutonium too high and the empty ones too low, so the real gap may be much wider than r²SCAN's, as it was by 1.5 to 2 eV in our tests of three dioxides.", "r²SCAN+U+rVV10 can choose the wrong magnetic order, or give one to a crystal that really has none."], "caution": "The crystal's structure or ground state is in some doubt; see the notes after the results.", "structure": {"cell": {"a": 6.386, "b": 10.85, "c": 6.368, "beta": 107.15}, "sites": [["Mn", "2a", 0, 0, 0], ["Pu", "2d", 0, 0.5, 0.5], ["Cl", "4i", 0.2493, 0, 0.7529], ["Cl", "8j", 0.2395, 0.1596, 0.2419]], "relaxed_in": "r²SCAN+U+rVV10 (U = 1.7 eV on Mn)", "starting_structure": "a calculated one from the Alexandria database"}, "values": {"band_gap_eV": 1.81, "gap_type": "indirect, but nearly direct", "least_direct_gap_eV": 1.82, "band_gap_with_spin_orbit_eV": null, "sizes_of_the_largest_moments_within_atomic_spheres_μB": {"Mn": 4.46, "Pu": 3.96}}, "ground_state": {"method": "r²SCAN+U+rVV10", "program": "dft", "energy_above_hull_meV_per_atom": 35, "band_gap_eV": 0.83, "band_gap_with_spin_orbit_eV": 0.96, "magnetic_order": "antiferromagnetic"}, "notes_on_the_results": {"notes": ["HSE06 with spin–orbit coupling isn't set up here for magnets. The change that the coupling makes in r²SCAN+U+rVV10 would leave a gap of 1.94 eV, but what it does to this partly filled shell there needn't hold in HSE06.", "The remaining notes are on the crystal's structure and ground state.", "The ground state's moments on plutonium are the spins alone, without the orbital moments that spin–orbit coupling brings. The real moments on plutonium, and their order, may be quite different, or they may vanish."]}, "run_times": {"this_property": ["HSE06 single point with band energies, 2 runs (16 atoms, 18 k-points, bands at 9 k-points, spin-polarised): 13 min each on 16 vCPUs (AMD EPYC).", "PBEsol+U single point, 2 runs (16 atoms, 8 k-points, spin-polarised): 21 s each on 4 vCPUs (Intel Xeon).", "PBEsol+U search for the lowest filling of the orbitals (16 atoms, 8 k-points, spin-polarised, light settings): 94 s on 4 vCPUs (Intel Xeon).", "Together these used 7.1 vCPU-hours."]}}